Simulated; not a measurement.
{"formula": "La3InGa2", "space_group": "P4/mmm", "property": "phonon-limited electrical resistivity", "method": {"name": "Harmonic phonons and their coupling to the electrons by linear response in r²SCAN, without spin–orbit coupling, and then the Boltzmann equation, whose result our own script scales to the converged plasma energy", "program": "dft", "known_error": "In our tests it gave 0.35 to 1.6 times the measured resistivities of 37 compounds, and typically 0.85 times."}, "notes": ["In and Ga are ordered here on sites with like surroundings, over which a real sample may mix them at random. The resistivity is the ordered model's. Scattering by disorder is left out, and can far outweigh the phonons', so the disordered alloy's may be many times higher.", "The mesh of phonons stands for a supercell 11 Å wide. The electrons' smearing of 0.4 eV, with which the phonons were calculated, can hide a weak charge-density wave. For the sums over the Fermi surface, the phonons and their coupling were interpolated onto a much denser mesh.", "The resistivity that is given without an axis is the inverse of the conductivity's mean over directions, the mean free path is a mean too, and the plasma energy a root mean square.", "In our tests on 20 superconductors, λ in r²SCAN was typically 1.5 times the value inferred from experiment."], "caution": "Some of these results are doubtful; see the notes after them.", "values": {"resistivity_300K_microohm_cm": 48, "resistivity_by_axis_300K_microohm_cm": {"a": 43, "c": 59}, "resistivity_rise_300K_percent_per_K": 0.34, "resistivity_77K_microohm_cm": 11, "resistivity_of_8nm_wire_along_best_of_three_axes_300K_microohm_cm": 75, "current_weighted_mean_free_path_300K_nm": 8.6, "drude_lifetime_300K_fs": 9.6, "electronic_thermal_conductivity_by_wiedemann_franz_300K_W_per_m_K": 15, "plasma_energy_eV": 3.3, "plasma_energy_by_axis_eV": {"a": 3.5, "c": 2.8}, "root_mean_square_fermi_speed_1e6_m_per_s": 0.53, "states_of_both_spins_at_fermi_level_per_eV_per_atom": 0.42, "electron_phonon_coupling_lambda": 0.36, "transport_electron_phonon_coupling": 0.43, "phonon_energy_below_which_half_of_the_transport_coupling_lies_meV": 6.3, "phonon_energy_below_which_half_of_the_resistivity_at_77K_lies_meV": 5.6}, "structure": {"cell": {"a": 3.824, "c": 11.567}, "sites": [["La", "1a", 0, 0, 0], ["La", "2g", 0, 0, 0.3202], ["In", "1d", 0.5, 0.5, 0.5], ["Ga", "2h", 0.5, 0.5, 0.1602]], "relaxed_in": "r²SCAN", "starting_structure": "a calculated one from the Alexandria database"}, "ground_state": {"method": "r²SCAN", "program": "dft", "energy_above_hull_meV_per_atom": 56, "magnetic_order": "none"}, "notes_on_the_results": {"notes": ["The density of states is averaged over much less than 0.1 eV, and a mean over that range differs from it.", "In μΩ cm, the resistivity is 1207 times the transport coupling, λ_tr, over the square of the plasma energy in eV, times 0.99 for how fully 300 K excites the phonons, and times 1.00 for the rest: the current favours the states that scatter least, and the bands change within kT of the Fermi level. The rise with temperature and the value at 77 K are by Ziman's formula, which at 77 K lay 10 to 80% above the full Boltzmann equation in our tests.", "The wire is a square one along a, the best of three directions at right angles, whose walls scatter every electron diffusely. Wires in other directions may differ: in our two tests on cubic metals, they gave up to 7% more in NiAl, and about twice as much in ReO₃.", "The mean free path isn't scaled to the converged plasma energy, and its convergence with the mesh for the Fermi surface wasn't checked. With an eighth of the points on the mesh for the Fermi surface, the resistivity comes out 2% lower, and changes by up to 3% along single directions, and the wire's differs by under 1%. The full mesh's density of states is within 3% of the converged one. The phonons' own mesh wasn't refined. The phonons were calculated directly at none of the wavevectors that would double the primitive cell, so an instability there could be missed."]}, "run_times": {"this_property": ["r²SCAN single point, 2 runs (6 atoms): 5 s (50 k-points) and 18 s (486 k-points) on 4 vCPUs (Intel Xeon).", "r²SCAN relaxation (6 atoms, 256 k-points, 2 steps): 10 s on 4 vCPUs (Intel Xeon).", "r²SCAN DFPT electron–phonon coupling with its ground state, Boltzmann resistivity and Eliashberg equations (6 atoms, 243 k-points, 9-point q-mesh, 4,608-point fine k- and q-mesh): 56 min on 16 vCPUs (Intel Xeon).", "Together these used 15 vCPU-hours."]}}